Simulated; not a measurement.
{"formula": "Ru3Rh", "space_group": "Pmmn", "property": "orbital make-up of the electronic states", "method": {"name": "r²SCAN, with Löwdin's projections of the states", "program": "our DFT code", "known_error": "In our tests on 61 crystals, our DFT code and VASP agreed within 0.05 eV on a centre and 1 point on a share nine times in ten, but another choice of orbitals often changes a share by 10 to 60% of itself, and typically moves a centre by 0.1 eV, or by 0.3 for an early metal's d and 0.7 for a metal's p."}, "notes": ["Our DFT code projects the states on free atoms' orbitals, made orthogonal by Löwdin's method, and our own script averages over energy, so counts and shares are approximate.", "A shell's centre is the mean energy of the middle 80% of its filled states, over all its element's atoms, and its marks are the means around their 10% and 90% points. Its count includes its share of the bonds, so a formally empty shell has one too.", "Energies are from the Fermi level, and states are counted down to −12 eV. A shell may have gaps between its marks, so its centre is a mean and needn't be a level. Weight in a distant band can pull a mark far out, and the centre too.", "Densities of states are of both spins, and are converged to about 5%, except beside narrow peaks and in dips. Those at the Fermi level are averaged over about 0.1 eV, so beside a steep edge they take in its tail.", "The rest of the states lies in shells that aren't named, such as most elements' outer s, or in no orbital, as between the atoms. Most metals' empty p shells aren't projected on, so their neighbours' counts and shares take in part of that weight."], "values": {"filled_shells": {"Ru 4d": {"electrons_per_atom": 7.1, "centre_eV": -3.31, "lower_mark_eV": -5.9, "upper_mark_eV": -0.9}, "Rh 4d": {"electrons_per_atom": 8.1, "centre_eV": -3.63, "lower_mark_eV": -5.9, "upper_mark_eV": -1.2}}, "states_at_the_fermi_level_per_eV_per_atom": 0.88, "mean_states_per_eV_per_atom_in_ranges_from_the_fermi_level": {"−1.5 to 0 eV": 0.88, "−0.3 to 0 eV": 0.86, "0 to 0.3 eV": 0.93, "0 to 1.5 eV": 1.37}, "shares_at_the_fermi_level_percent": {"Ru 4d": 77, "Rh 4d": 18, "the rest": 5}, "states_at_the_fermi_level_per_eV_per_atom_of_its_element": {"Ru 4d": 0.9, "Rh 4d": 0.64}}, "structure": {"origin_choice": 2, "cell": {"a": 4.27, "b": 5.408, "c": 4.688}, "sites": [["Ru", "2a", 0.25, 0.25, 0.1693], ["Ru", "4e", 0.25, 0.0003, 0.6664], ["Rh", "2b", 0.25, 0.75, 0.1642]], "relaxed_in": "r²SCAN", "starting_structure": "a calculated one from the Alexandria database"}, "ground_state": {"method": "r²SCAN", "program": "our DFT code", "energy_above_hull_meV_per_atom": 13, "magnetic_order": "none"}, "notes_on_the_results": {"notes": ["Within 1.5 eV of the Fermi level the density of states, per eV and atom and averaged over about 0.1 eV, is highest (1.86) at +1.05 eV. Within 1.5 eV of the Fermi level it is lowest (0.71) at −0.65 eV."]}, "run_times": {"this_property": ["Our DFT code, r²SCAN single point with density of states (8 atoms, 448 k-points, 2,520-point k-mesh for the density of states): 24 s on 16 vCPUs (Intel Xeon)."]}}